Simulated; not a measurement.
{"formula": "TiNbNi2Si4", "space_group": "P4mm", "property": "relaxed structure and formation energy", "method": {"name": "r²SCAN", "program": "dft", "known_error": "On magnetic metals in our tests, it missed measured formation enthalpies by 0.08 eV per atom and volumes by 2% on average. Its competing phases and elements may have used any of our builds. Put on one zero, their energies agreed within 0.13 meV per atom in nine of ten, but about one magnetic run in fifty ended in another state."}, "notes": ["A learned potential took the relaxation's first steps, and DFT finished it. No distortion of lower symmetry was looked for, except any that an order of spins or orbitals brings, so the crystal may be unstable against one.", "The hull is built from a list of measured and predicted phases of these elements, in the same method. Most of those were relaxed by a learned potential and then loosely by DFT, which in a few left the potential's cell as it was.", "In our tests the cohesive energies of 22 transition metals missed by 0.4 eV per atom on average, and a compound carries its elements' errors in proportion.", "The states at the Fermi level are averaged over about 0.1 eV.", "A label such as Si1 counts that element's sites, in the structure's order.", "Our list of phases has no other structure of this formula, so none was compared."], "caution": "Some of these results are doubtful; see the notes after them.", "structure": {"cell": {"a": 3.56, "c": 8.547}, "sites": [["Ti", "1a", 0, 0, 0], ["Nb", "1b", 0.5, 0.5, 0.4639], ["Ni", "2c", 0.5, 0, 0.7381], ["Si", "1a", 0, 0, 0.5665], ["Si", "1b", 0.5, 0.5, 0.9064], ["Si", "2c", 0.5, 0, 0.2294]], "relaxed_in": "r²SCAN", "before_relaxation": {"source": "a calculated one from the Open Quantum Materials Database", "space_group": "P4mm", "cell": {"a": 3.585, "c": 8.516}, "sites": [["Ti", "1a", 0, 0, 0], ["Nb", "1b", 0.5, 0.5, 0.4655], ["Ni", "2c", 0.5, 0, 0.7415], ["Si", "1a", 0, 0, 0.5666], ["Si", "1b", 0.5, 0.5, 0.916], ["Si", "2c", 0.5, 0, 0.2293]]}}, "values": {"formation_energy_eV_per_atom": -0.584, "energy_above_hull_meV_per_atom": 69, "cohesive_energy_eV_per_atom": 5.47, "band_gap_eV": 0.0, "states_at_fermi_level_per_eV_per_atom": 0.41, "unenhanced_sommerfeld_coefficient_mJ_per_K2_per_mol_of_atoms": 0.96, "density_g_per_cm3": 5.68, "volume_Å3_per_atom": 13.54, "magnetic_order": "ferromagnetic", "kind_of_order_is_decided_in_this_method": true, "net_moment_μB_per_formula_unit": 1.39, "dimensions_of_bonding": 3, "is_polar": true, "nearest_neighbours_Å": {"Ni–Si": 2.29, "Si–Si": 2.52, "Ti–Si": 2.64, "Nb–Si": 2.67}, "neighbours": {"Ti": "8 Si (4 at 2.64 and 4 at 2.65 Å) and 4 Ni at 2.86 Å [distorted cuboctahedron]", "Nb": "8 Si (4 at 2.67 and 4 at 2.68 Å) and 4 Ni at 2.94 Å [distorted cuboctahedron]", "Ni": "4 Si (2 at 2.29 and 2 at 2.31 Å), 4 Ni at 2.52 Å, 2 Ti at 2.86 Å and 2 Nb at 2.94 Å [cuboctahedron]", "Si1": "4 Ni at 2.31 Å and 4 Nb at 2.67 Å", "Si2": "4 Ni at 2.29 Å and 4 Ti at 2.64 Å", "Si3": "4 Si at 2.52 Å, 2 Ti at 2.65 Å and 2 Nb at 2.68 Å"}, "shortest_distances_of_other_pairs_Å": {"Ti–Ti": 3.56, "Nb–Nb": 3.56}, "lowest_mixture_of_other_formulas": [{"formula": "Ti2Ni3Si4", "space_group": "Cmce", "share_of_atoms": 0.562, "formation_energy_eV_per_atom": -0.706, "structure_is_by_analogy": true}, {"formula": "NbSi2", "space_group": "P6_422", "share_of_atoms": 0.208, "formation_energy_eV_per_atom": -0.535, "structure_is_from": "the Materials Project"}, {"formula": "Nb4Ni4Si7", "space_group": "I4/mmm", "share_of_atoms": 0.208, "formation_energy_eV_per_atom": -0.653, "structure_is_from": "the Materials Project"}, {"formula": "NiSi2", "space_group": "Fm-3m", "share_of_atoms": 0.021, "formation_energy_eV_per_atom": -0.351, "structure_is_from": "the Materials Project"}], "energy_above_that_mixture_meV_per_atom": 69}, "notes_on_the_results": {"notes": ["The formation energy is relative to ω-Ti (lower in r²SCAN than its usual form), bcc Nb, ferromagnetic fcc Ni and diamond Si.", "DFT often gives a metal weak moments that the real one lacks, so this one's may not be real."]}, "run_times": {"relaxation_and_ground_state": ["The learned potential PET-OMat, first guess at the structure, which DFT may not use (8 atoms): 10 s on 4 vCPUs (AMD EPYC).", "r²SCAN single point, 7 runs (8 atoms): from 7 s (384 k-points, light settings) to 23 s (784 k-points, spin-polarised) on 4 vCPUs (AMD EPYC), summing to 97 s.", "r²SCAN single point, 8 runs (spin-polarised): from 9 s (16 atoms, 256 k-points, light settings) to 83 s (32 atoms, 128 k-points, light settings) on 16 vCPUs (AMD EPYC), summing to 3.1 min.", "r²SCAN relaxation (8 atoms, 384 k-points, spin-polarised, 6 steps): 14 s on 16 vCPUs (AMD EPYC).", "r²SCAN single point with band energies (8 atoms, 784 k-points, bands at 205 k-points, spin-polarised): 14 s on 16 vCPUs (AMD EPYC).", "Together these used 65 vCPU-minutes."]}}